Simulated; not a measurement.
{"formula": "Rh5Zn4Ge", "space_group": "P4/mmm", "property": "orbital make-up of the electronic states", "method": {"name": "r²SCAN, with Löwdin's projections of the states", "program": "our DFT code", "known_error": "In our tests on 61 crystals, our DFT code and VASP agreed within 0.05 eV on a centre and 1 point on a share nine times in ten, but another choice of orbitals often changes a share by 10 to 60% of itself, and typically moves a centre by 0.1 eV, or by 0.3 for an early metal's d and 0.7 for a metal's p."}, "notes": ["Our DFT code projects the states on free atoms' orbitals, made orthogonal by Löwdin's method, and our own script averages over energy, so counts and shares are approximate.", "A shell's centre is the mean energy of the middle 80% of its filled states, over all its element's atoms, and its marks are the means around their 10% and 90% points. Its count includes its share of the bonds, so a formally empty shell has one too.", "In our tests against measurement (in arXiv:1505.05245 and arXiv:2007.11150), r²SCAN put the d states of Zn and Cd 1.6 to 3.2 eV too high.", "Energies are from the Fermi level, and states are counted down to −12 eV, or −17 for Zn 3d, Ge 4s and Ge 4p. A shell may have gaps between its marks, so its centre is a mean and needn't be a level. Weight in a distant band can pull a mark far out, and the centre too.", "Densities of states are of both spins, and are converged to about 5%, except beside narrow peaks and in dips. Those at the Fermi level are averaged over about 0.1 eV, so beside a steep edge they take in its tail.", "The rest of the states lies in shells that aren't named, such as most elements' outer s, or in no orbital, as between the atoms. Most metals' empty p shells aren't projected on, so their neighbours' counts and shares take in part of that weight."], "structure": {"cell": {"a": 2.996, "c": 14.916}, "sites": [["Rh", "1a", 0, 0, 0], ["Rh", "2g", 0, 0, 0.199], ["Rh", "2g", 0, 0, 0.4042], ["Zn", "2h", 0.5, 0.5, 0.0991], ["Zn", "2h", 0.5, 0.5, 0.2947], ["Ge", "1d", 0.5, 0.5, 0.5]], "relaxed_in": "r²SCAN", "starting_structure": "a calculated one from the Alexandria database"}, "values": {"filled_shells": {"Rh 4d": {"electrons_per_atom": 8.7, "centre_eV": -2.33, "lower_mark_eV": -5.2, "upper_mark_eV": -0.6}, "Zn 3d": {"electrons_per_atom": 10.0, "centre_eV": -6.86, "lower_mark_eV": -7.3, "upper_mark_eV": -5.9}, "Ge 4s": {"electrons_per_atom": 1.3, "centre_eV": -10.15, "lower_mark_eV": -12.1, "upper_mark_eV": -4.7}, "Ge 4p": {"electrons_per_atom": 2.7, "centre_eV": -5.01, "lower_mark_eV": -8.4, "upper_mark_eV": -1.8}}, "states_at_the_fermi_level_per_eV_per_atom": 0.33, "mean_states_per_eV_per_atom_in_ranges_from_the_fermi_level": {"−1.5 to 0 eV": 1.04, "−0.3 to 0 eV": 0.42, "0 to 0.3 eV": 0.31, "0 to 1.5 eV": 0.32}, "shares_at_the_fermi_level_percent": {"Rh 4d": 71, "Ge 4s": 4, "Ge 4p": 3, "Zn 3d": 2, "the rest": 20}, "states_at_the_fermi_level_per_eV_per_atom_of_its_element": {"Rh 4d": 0.47, "Zn 3d": 0.016, "Ge 4s": 0.12, "Ge 4p": 0.11}}, "ground_state": {"method": "r²SCAN", "program": "our DFT code", "energy_above_hull_meV_per_atom": 60, "magnetic_order": "none"}, "notes_on_the_results": {"notes": ["Within 1.5 eV of the Fermi level the density of states, per eV and atom and averaged over about 0.1 eV, is highest (1.54) at −1.30 eV. Within 1.5 eV of the Fermi level it is lowest (0.23) at +1.00 eV."]}, "run_times": {"this_property": ["Our DFT code, r²SCAN single point with density of states (10 atoms, 432 k-points, 2,420-point k-mesh for the density of states): 19 s on 16 vCPUs (AMD EPYC)."]}}